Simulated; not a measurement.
{"formula": "C10H6CuN6O8", "space_group": "P-1", "property": "orbital make-up of the electronic states", "method": {"name": "r²SCAN+rVV10, with Löwdin's projections of the states", "program": "our DFT code", "known_error": "In our tests on 61 crystals, our DFT code and VASP agreed within 0.05 eV on a centre and 1 point on a share nine times in ten, but another choice of orbitals often changes a share by 10 to 60% of itself, and typically moves a centre by 0.1 eV, or by 0.3 for an early metal's d and 0.7 for a metal's p."}, "notes": ["Our DFT code projects the states on free atoms' orbitals, made orthogonal by Löwdin's method, and our own script averages over energy, so counts and shares are approximate.", "A shell's centre is the mean energy of the middle 80% of its filled states, over all its element's atoms, and its marks are the means around their 10% and 90% points. Its count includes its share of the bonds, so a formally empty shell has one too.", "What a shell has below the lowest energy that is counted, as in the 2s bands of N, O and F, is left out, so its count can be short.", "Energies are from the valence-band top, and states are counted down to −12 eV. A shell may have gaps between its marks, so its centre is a mean and needn't be a level. Weight in a distant band can pull a mark far out, and the centre too.", "The shares of the highest filled and the lowest empty state are means over any states that are degenerate with them. Those within 0.3 eV can differ, since a flatter band nearby can outweigh that state.", "The rest of the states lies in shells that aren't named, such as most elements' outer s, or in no orbital, as between the atoms. Most metals' empty p shells aren't projected on, so their neighbours' counts and shares take in part of that weight.", "The remaining notes are on the crystal's structure and ground state.", "Without a U, the gap in r²SCAN+rVV10 of a compound with moments on an open d shell can be several times too narrow.", "r²SCAN+rVV10 can choose the wrong magnetic order, or give one to a crystal that really has none."], "structure": {"cell": {"a": 7.843, "b": 8.633, "c": 10.803, "alpha": 104.24, "beta": 104.03, "gamma": 106.09}, "sites": [["Cu", "2i", 0.0953, 0.1322, 0.4789], ["C", "2i", 0.2052, 0.8361, 0.4385], ["C", "2i", 0.214, 0.1232, 0.744], ["C", "2i", 0.2486, 0.5021, 0.4723], ["C", "2i", 0.3021, 0.0971, 0.9739], ["C", "2i", 0.3401, 0.758, 0.3941], ["C", "2i", 0.3468, 0.1837, 0.8863], ["C", "2i", 0.3516, 0.6468, 0.947], ["C", "2i", 0.3881, 0.7342, 0.8594], ["C", "2i", 0.4354, 0.1408, 0.0994], ["C", "2i", 0.4809, 0.6835, 0.0731], ["O", "2i", 0.0766, 0.7523, 0.4722], ["O", "2i", 0.0452, 0.5017, 0.8039], ["O", "2i", 0.0843, 0.9801, 0.7067], ["O", "2i", 0.142, 0.4225, 0.9753], ["O", "2i", 0.244, 0.9242, 0.1474], ["O", "2i", 0.2399, 0.9871, 0.4375], ["O", "2i", 0.2471, 0.2174, 0.6735], ["O", "2i", 0.4771, 0.9262, 0.7069], ["N", "2i", 0.1651, 0.5135, 0.9057], ["N", "2i", 0.246, 0.3445, 0.4288], ["N", "2i", 0.3045, 0.3317, 0.32], ["N", "2i", 0.3076, 0.5839, 0.3922], ["N", "2i", 0.3421, 0.4748, 0.2973], ["N", "2i", 0.3964, 0.04, 0.1873], ["H", "2i", 0.1679, -0.0053, 0.9426], ["H", "2i", 0.2066, 0.5556, 0.5555], ["H", "2i", 0.2817, 0.7101, 0.7651], ["H", "2i", 0.3269, 0.7582, 0.2915], ["H", "2i", 0.4458, 0.6134, 0.1396], ["H", "2i", 0.4831, 0.8402, 0.4604]], "relaxed_in": "r²SCAN+rVV10", "starting_structure": "a measured one from the Crystallography Open Database"}, "values": {"filled_shells": {"Cu 3d": {"electrons_per_atom": 9.2, "centre_eV": -2.15, "lower_mark_eV": -4.6, "upper_mark_eV": -0.5}, "C 2p": {"electrons_per_atom": 2.4, "centre_eV": -5.83, "lower_mark_eV": -9.8, "upper_mark_eV": -2.1}, "O 2p": {"electrons_per_atom": 4.5, "centre_eV": -4.1, "lower_mark_eV": -8.6, "upper_mark_eV": -1.6}, "N 2p": {"electrons_per_atom": 2.5, "centre_eV": -5.57, "lower_mark_eV": -9.6, "upper_mark_eV": -2.1}, "H 1s": {"electrons_per_atom": 0.6, "centre_eV": -6.53, "lower_mark_eV": -9.4, "upper_mark_eV": -4.1}}, "shares_within_0.3_eV_of_the_valence_band_top_percent": {"Cu 3d": 70, "N 2p": 12, "O 2p": 9, "C 2p": 1, "the rest": 8}, "shares_within_0.3_eV_of_the_conduction_band_bottom_percent": {"O 2p": 33, "Cu 3d": 31, "C 2p": 21, "N 2p": 11, "the rest": 4}, "shares_of_the_highest_filled_state_percent": {"Cu 3d": 70, "N 2p": 12, "O 2p": 9, "C 2p": 1, "the rest": 7}, "shares_of_the_lowest_empty_state_percent": {"Cu 3d": 53, "O 2p": 29, "C 2p": 10, "N 2p": 3, "the rest": 5}}, "ground_state": {"method": "r²SCAN+rVV10", "program": "our DFT code", "energy_above_hull_meV_per_atom": 438, "magnetic_order": "antiferromagnetic"}, "notes_on_the_results": {"notes": ["The remaining notes are on the crystal's structure and ground state.", "Its volume ends 7% smaller than in the measured structure from which it began. The calculation leaves out thermal and zero-point expansion."]}, "run_times": {"this_property": ["Our DFT code, r²SCAN+rVV10 single point with density of states (62 atoms, 48 k-points, 336-point k-mesh for the density of states, spin-polarised): 14 min on 16 vCPUs (AMD EPYC)."]}}